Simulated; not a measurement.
{"formula": "Hf2N2Se", "space_group": "P6_3/mmc", "property": "point defect", "of": {"defect": "F on Se's site"}, "method": {"name": "r²SCAN supercell at one k-point, searched from several starting structures in PBEsol, corrected for its size, and set against HSE06's band edges", "program": "VASP 6.6.1, with our DFT code for the band edges and the permittivity, and pydefect 0.10.1 for the correction"}, "notes": ["Charges from +1 to −1 were calculated, in a supercell of 70 atoms whose images lie 9.6 Å apart. There, at one mean-value k-point, away from Γ, VASP relaxed eleven defect structures with PBEsol, and then, with r²SCAN, the best at each charge that the defect held. A relaxation stops, often at its first step in the second functional, once it is predicted to gain under 4 meV more in the first or 8 meV in the second, and that gain is counted. One that runs out of steps may have up to 50 meV left. The size correction (after Kumagai and Oba) uses a static permittivity of 18 to 28 by axis.", "Only the nearest neighbours are listed, so longer bonds may be left out."], "caution": "Some of these results are doubtful; see the notes after them.", "values": {"host_band_gap_eV": 1.47, "stable_charges": [1, 0], "transition_levels": [{"charges": "+1/0", "above_valence_band_eV": 1.46, "below_conduction_band_eV": 0.01, "kind": "shallow donor"}], "formation_energy_with_fermi_level_at_valence_band_top_eV": {"+1": -0.41, "0": 1.05}, "formation_energy_with_fermi_level_in_mid_gap_eV": 0.33, "growth_for_these_energies": {"favours_the_defect": "most", "chemical_potentials_from_elements_at_0_K_eV": {"F": -4.71, "Se": -1.8}, "in_equilibrium_with": ["solid HfN from OQMD", "solid HfNF (structure by analogy)"]}}, "structure": {"cell": {"a": 3.616, "c": 13.185}, "sites": [["Hf", "4f", "1/3", "2/3", 0.0981], ["N", "4f", "1/3", "2/3", 0.5659], ["Se", "2b", 0, 0, 0.25]], "relaxed_in": "r²SCAN", "starting_structure": "a calculated one from the Open Quantum Materials Database"}, "ground_state": {"method": "r²SCAN", "program": "our DFT code", "energy_above_hull_meV_per_atom": 0, "magnetic_order": "none"}, "notes_on_the_results": {"notes": ["Aligned by the mean electrostatic potential, HSE06's valence-band top lies 0.32 eV below r²SCAN's, and its conduction-band bottom 0.20 eV above r²SCAN's, whose gap is 0.95 eV with the supercell's settings. These values leave out spin–orbit coupling, which narrows the ground state's gap by 0.04 eV. Unless it is said below, a deep level stays put while those edges move, so its depth changes by that edge's shift.", "The level (+1/0) is shallow: no deeper state of its electron was found by a search that began in PBEsol, and a hydrogen-like model with a calculated band mass of 0.43 free-electron masses binds it by roughly 0.014 eV.", "At a charge of +1, it has 3 Hf at 2.37 Å and 3 N at 2.66 Å, where Se had 6 Hf at 2.89 Å and 6 N at 3.20 Å (of which 3 Hf are now 3.64 Å away and 3 N are now 3.81 Å away), and lies 0.8 Å off the site.", "At a charge of −1 the extra electrons spread widely from each of the search's usual starting structures that settled in PBEsol, whose conduction band lies too low. So four distorted starting structures were relaxed again at a k-point where that band lies 0.94 eV higher. None gave a settled structure with those electrons localised in the gap. A DX centre isn't ruled out.", "F₂ and N₂ are taken as no richer than at 1000 K and 1 bar, and all else is at 0 K. With the Fermi level less than 0.41 eV above the valence-band top its energy is below zero, so it would form until it had pushed the Fermi level back.", "The remaining notes are on the crystal's structure and ground state.", "An estimate puts this formula's other structure higher. It rests on a stored DFT result in VASP's r²SCAN+rVV10, shifted by a fit to the scale of our DFT code's r²SCAN. Only the shift depends on a structure that a learned potential relaxed.", "At its size, the gap in r²SCAN is typically 20 to 40% too narrow, by our tests, and can be under half the real one."], "on_the_method": {"known_error": "Twenty donors' levels were 0.15 eV from measured ones on average, but the seven deeper than 0.1 eV were 0.4 off and the worst 1.4; formation energies were 0.5 eV off for Schottky and Frenkel pairs, nearly all in halides, and a like calculation of neutral oxygen vacancies was 0.8 eV off."}}, "run_times": {"this_property": ["Our DFT code, r²SCAN single point (10 atoms, 98 k-points): 5 s on 4 vCPUs (AMD EPYC).", "Our DFT code, HSE06 single point with band energies (10 atoms, 128 k-points, bands at 1 k-point): 47 s on 16 vCPUs (AMD EPYC).", "Our DFT code, r²SCAN single point with band energies (10 atoms, 192 k-points, bands at 4 k-points): 5 s on 4 vCPUs (AMD EPYC).", "Our DFT code, r²SCAN DFPT Γ-point phonons, permittivity and Born charges with their ground state (10 atoms, 128 k-points, further k-points of its own for the field's response): 25 s on 16 vCPUs (AMD EPYC).", "pydefect, finite-size charge corrections, 9 runs: 2 to 3 s each on 4 vCPUs, summing to 24 s.", "Its runs, timed or not, include those on the perfect crystal, and any on an element, but not those behind its hull of competing phases."]}}